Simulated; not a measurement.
{"formula": "Ga4TiO8", "space_group": "C2/m", "property": "elastic stiffness", "method": {"name": "r²SCAN, from the stresses under strains of about 1% with the atoms relaxed, at 0 K", "program": "dft", "known_error": "In our tests of r²SCAN on semiconductors and insulators without moments, the bulk modulus was typically 6% from the measured one (167 crystals), and the shear modulus 4%, mostly too high (57)."}, "notes": ["The constants are the independent ones, in Voigt's notation, with x along a and y in the plane of a and b.", "The first three moduli are a polycrystal's, as Hill's means of Reuss's and Voigt's bounds, and they give the sound speeds and the Debye temperature. The hydrostatic bulk modulus is a single crystal's, in the limit of zero pressure. The minimum conductivity is Cahill's estimate of what vibrations alone would carry in the same solid fully disordered, at high temperature, and isn't the crystal's.", "An elastically stable crystal can still have unstable vibrations.", "The remaining notes are on the crystal's structure and ground state.", "The gap in r²SCAN is typically 20 to 30% too narrow, by our tests."], "structure": {"cell": {"a": 12.234, "b": 3.023, "c": 9.494, "beta": 124.29}, "sites": [["Ga", "4i", 0.2402, 0, 0.6362], ["Ga", "4i", 0.4643, 0, 0.2877], ["Ti", "2a", 0, 0, 0], ["O", "4i", 0.1075, 0, 0.689], ["O", "4i", 0.1657, 0, 0.2201], ["O", "4i", 0.3546, 0, 0.5406], ["O", "4i", 0.4428, 0, 0.0794]], "relaxed_in": "r²SCAN", "starting_structure": "a calculated one from the Materials Project"}, "values": {"bulk_modulus_GPa": 172, "shear_modulus_GPa": 79.1, "young_modulus_GPa": 206, "poisson_ratio": 0.3, "elastically_stable": true, "elastic_constants_GPa": {"C11": 206, "C12": 134, "C13": 119, "C22": 390, "C23": 101, "C33": 320, "C44": 66.8, "C55": 66.8, "C66": 96.9, "C15": -26.2, "C25": -16.7, "C35": -15.0, "C46": -8.6}, "density_g_per_cm3": 5.21, "hydrostatic_bulk_modulus_GPa": 163, "bulk_modulus_bounds_GPa": [163, 180], "shear_modulus_bounds_GPa": [74.5, 83.6], "universal_anisotropy_index": 0.72, "bulk_over_shear_modulus": 2.17, "young_moduli_along_x_y_z_GPa": [131, 301, 250], "linear_compressibilities_along_x_y_z_per_TPa": [3.52, 1.03, 1.59], "longitudinal_sound_speed_km_per_s": 7.3, "transverse_sound_speed_km_per_s": 3.9, "mean_sound_speed_km_per_s": 4.35, "debye_temperature_K": 580, "minimum_lattice_thermal_conductivity_W_per_m_K": 1.7}, "ground_state": {"method": "r²SCAN", "program": "dft", "energy_above_hull_meV_per_atom": 5, "magnetic_order": "none"}, "run_times": {"this_property": ["r²SCAN relaxation in a fixed cell for the elastic constants, 9 runs (13 atoms, 120 k-points): from 8 s (2 steps) to 51 s (7 steps) on 16 vCPUs, summing to 4.1 min."]}}